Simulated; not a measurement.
{"formula": "Fe2O3", "space_group": "Pna2_1", "property": "a calculation that gave no result", "of": {"calculation": "a slab", "settings": {"faces": 3, "most_electrons": 3000, "hybrid_electrons": 1650, "states": true, "thickness": 12, "hybrid": true}, "face": "(0 0 1)"}, "method": {"name": "a slab, for the crystal as relaxed in r²SCAN+U (U = 2.5 eV on Fe)", "program": "dft"}, "notes": ["The remaining notes are on the crystal's structure and ground state.", "A real form can lie above another if it is made at high pressure or temperature. DFT can also misrank two forms, as r²SCAN puts rutile above anatase, and hcp Co above bcc.", "In our tests on oxides, the gap in r²SCAN with a U missed measured ones by 0.5 eV on average, and was about as often too wide as too narrow.", "r²SCAN+U can choose the wrong magnetic order, or give one to a crystal that really has none."], "caution": "Some of these results are doubtful; see the notes after them.", "structure": {"cell": {"a": 5.096, "b": 8.803, "c": 9.523}, "sites": [["Fe", "4a", 0.185, 0.1493, 0], ["Fe", "4a", 0.1841, 0.4665, 0.2045], ["Fe", "4a", 0.1939, 0.8404, 0.1932], ["Fe", "4a", 0.1985, 0.1523, 0.4177], ["O", "4a", 0.0143, 0.0131, 0.5705], ["O", "4a", 0.0232, 0.6734, 0.0741], ["O", "4a", 0.0311, 0.3313, 0.0655], ["O", "4a", 0.1491, 0.8319, 0.8303], ["O", "4a", 0.1499, 0.5024, 0.8011], ["O", "4a", 0.152, 0.1616, 0.8045]], "relaxed_in": "r²SCAN+U (U = 2.5 eV on Fe)", "starting_structure": "a measured one from the Crystallography Open Database"}, "ground_state": {"method": "r²SCAN+U", "program": "dft", "energy_above_hull_meV_per_atom": 34, "magnetic_order": "ferrimagnetic"}, "notes_on_the_results": {"notes": ["Those differ slightly, which adds to the error of any difference between the runs, and can by itself fail a check.", "The slab of (0 0 1) gave no values. A run needed more time or memory than it was given.", "The remaining notes are on the crystal's structure and ground state.", "The crystal lies 34 meV per atom above another structure of this formula, a measured one (COD 2101167) in space group R-3c.", "A non-collinear magnetic order, of which none was calculated, is likely to be lower."]}, "run_times": {"this_calculation": ["The learned potential PET-OMat, first guess at the structure, which DFT may not use (40 atoms): 8 s on 4 vCPUs (Intel Xeon).", "The learned potential PET-OMat, screening and relaxations of candidate slabs, 6 runs: from 11 s (at most 96 atoms) to 6.0 min (at most 200 atoms, 10 faces) on 16 vCPUs, summing to 16 min.", "r²SCAN+U single point, 3 runs (120 atoms, spin-polarised, cell with vacuum): from 31 min (8 k-points) to 1.7 h (55 k-points) on 32 vCPUs, summing to 2.8 h.", "r²SCAN+U single point, 11 runs (spin-polarised): from 20 s (40 atoms, 32 k-points) to 7.8 min (240 atoms, 6 k-points, cell with vacuum) on 16 vCPUs (AMD EPYC), summing to 21 min.", "r²SCAN+U single point, with its SCF unconverged, 3 runs (120 atoms, spin-polarised, cell with vacuum): from 74 min (12 k-points) to 5.6 h (77 k-points) on 32 vCPUs, summing to 12 h.", "r²SCAN+U single point, out of memory, 2 runs (120 atoms, spin-polarised, cell with vacuum): 9 s (12 k-points) and 48 s (77 k-points) on 32 vCPUs.", "r²SCAN+U relaxation in a fixed cell, 4 runs (spin-polarised, cell with vacuum): from 1.8 min (80 atoms, 8 k-points, 5 steps) to 11 min (240 atoms, 4 k-points, 5 steps) on 16 vCPUs (AMD EPYC), summing to 21 min.", "r²SCAN+U single point with band energies, 2 runs (spin-polarised, cell with vacuum): 5.3 min (120 atoms, 12 k-points, bands at 18 k-points) and 24 min (240 atoms, 6 k-points, bands at 12 k-points) on 16 vCPUs (AMD EPYC).", "r²SCAN+U single point with band energies (40 atoms, 16 k-points, bands at 1 k-point, spin-polarised): 37 s on 4 vCPUs (AMD EPYC).", "HSE06 single point with band energies (40 atoms, 16 k-points, bands at 1 k-point, spin-polarised): 99 s on 32 vCPUs (AMD EPYC).", "HSE06 single point, 2 runs (spin-polarised, cell with vacuum): 6.3 min (80 atoms, 6 k-points) and 8.6 min (160 atoms, 2 k-points) on 16 vCPUs (AMD EPYC).", "Together these used 507 vCPU-hours."]}}